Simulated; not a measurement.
{"formula": "CsKCdCl4", "space_group": "P2_1/m", "property": "electric field gradients and quadrupole couplings", "method": {"name": "r²SCAN+rVV10", "program": "dft", "known_error": "In our tests on 74 crystals, 83 quadrupole couplings of various elements lay typically 10% from the measured ones, and within 25% four times in five, though small ones can be far off."}, "notes": ["The gradients are for atoms at rest. Vzz is the tensor's principal value of largest size. A coupling is the size of eQVzz/h, for the isotope's tabulated quadrupole moment Q (Stone, IAEA, INDC(NDS)-0833, 2021). A site's number counts its element's sites in the structure's order.", "The remaining notes are on the crystal's structure and ground state.", "The gap of a halide in r²SCAN+rVV10 is typically 25 to 35% too narrow, by our tests."], "structure": {"cell": {"a": 7.28, "b": 7.14, "c": 9.303, "beta": 108.28}, "sites": [["Cs", "2e", 0.2444, 0.25, 0.4421], ["K", "2e", 0.2769, 0.25, 0.9421], ["Cd", "2e", 0.7313, 0.25, 0.8221], ["Cl", "2e", 0.9118, 0.25, 0.6384], ["Cl", "2e", 0.942, 0.25, 0.085], ["Cl", "4f", 0.5054, 0.0097, 0.2295]], "relaxed_in": "r²SCAN+rVV10", "starting_structure": "a calculated one from the Alexandria database"}, "values": {"sites": {"Cs": {"Vzz_1e21_V_per_m2": -4.17, "asymmetry": 0.29, "isotope": "133Cs", "quadrupole_coupling_size_MHz": 0.346, "highest_NQR_line_MHz": 0.074}, "K": {"Vzz_1e21_V_per_m2": -1.04, "asymmetry": 0.69, "isotope": "39K", "quadrupole_coupling_size_MHz": 1.52, "highest_NQR_line_MHz": 0.817}, "Cd": {"Vzz_1e21_V_per_m2": 3.23, "asymmetry": 0.62}, "Cl1": {"Vzz_1e21_V_per_m2": 10.1, "asymmetry": 0.02, "Vzz_axis": "towards a neighbouring Cd", "isotope": "35Cl", "quadrupole_coupling_size_MHz": 20.0, "highest_NQR_line_MHz": 10.0}, "Cl2": {"Vzz_1e21_V_per_m2": 10.5, "asymmetry": 0.07, "Vzz_axis": "towards a neighbouring Cd", "isotope": "35Cl", "quadrupole_coupling_size_MHz": 20.8, "highest_NQR_line_MHz": 10.4}, "Cl3": {"Vzz_1e21_V_per_m2": 8.59, "asymmetry": 0.16, "Vzz_axis": "towards a neighbouring Cd", "isotope": "35Cl", "quadrupole_coupling_size_MHz": 17.0, "highest_NQR_line_MHz": 8.52}}}, "ground_state": {"method": "r²SCAN+rVV10", "program": "dft", "energy_above_hull_meV_per_atom": 63, "magnetic_order": "none"}, "notes_on_the_results": {"notes": ["By Löwdin's projections, Cl1's p orbital along the axis of Vzz holds 1.79 electrons, and the two across it 1.92 each on average; Cl2's p orbital along the axis of Vzz holds 1.78 electrons, and the two across it 1.94 each on average; Cl3's p orbital along the axis of Vzz holds 1.82 electrons, and the two across it 1.91 each on average. These counts move charge from anions to cations, so they compare only between sites with like neighbours, and to about 0.03 electron. In our tests an imbalance of under 0.2 electron followed the gradient poorly."]}, "run_times": {"this_property": ["r²SCAN+rVV10 single point with electric field gradients (14 atoms, 90 k-points): 11 s on 16 vCPUs (Intel Xeon).", "r²SCAN+rVV10 single point (14 atoms, 90 k-points): 17 s on 16 vCPUs (Intel Xeon).", "Together these used 7.5 vCPU-minutes."]}}